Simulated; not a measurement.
{"material": "amorphous La₀.₈Al₀.₂O₁.₅ on InGaAs₂", "family": "amorphous insulators on silicon, germanium and other cubic channels", "design": {"channel": "InGaAs2", "host": "La", "guest": "Al", "share": 0.2, "nitrogen": 0}, "what": "band alignment of amorphous La₀.₈Al₀.₂O₁.₅ and InGaAs₂(001), as the mean of 10 stacks", "method": "A stack is periodic, with two abrupt interfaces on InGaAs₂(001), and has no native oxide, interlayer, hydrogen or fixed charge. Both of the channel's faces end in Ga and In. The insulator has just enough extra anions to take the electrons of the faces' cut bonds. The channel is an unstrained, ordered cell of eight atoms, and not a random alloy. The insulator was melted and quenched between the faces by the learned potential PET-MAD, with every mass set to 25 u, under restraints that keep the channel whole, its back bonds free of anions, the anions apart and the film unpolarised. Then r²SCAN relaxed it for up to about eight steps at one k-point, with the channel's inner planes held, and lined up the two sides by the potentials at their atoms. The insulator's edges are medians over 6 cells of the glass alone, which PET-MAD quenched and r²SCAN relaxed. They are from PBE0 with 1/ε∞ of exact exchange, in one snapshot of PET-MAD's zero-point and 300 K vibrations. The channel's edges are HSE06's at r²SCAN's lattice, with the valence edge raised as spin–orbit coupling raises r²SCAN's. The code is our DFT code, but for the channel's lattice and spin–orbit shift and the glass's ε∞, which are VASP's. The optical permittivity is from r²SCAN in VASP.", "check_against_measurements": {"summary": "This method failed its check, against internal photoemission from one group on 12 channels and photoemission from seven groups on silicon. Between channels, a change in the insulator's conduction edge over the channel's valence edge was 0.68 eV off (root mean square), where 0.5 was allowed and predicting no change gives 0.70. A change of insulator was 0.69 eV off for electrons, against 0.64, and 0.87 for holes, against 0.92. Without silica, both were about twice as far off as predicting no change. Against internal photoemission, the conduction edges of insulators other than silica lay 0.5 eV too low on silicon, on average, and 0.5 eV too high on germanium. Barriers for holes were 0.7 eV too high on average, and Al₂O₃'s and HfO₂'s on silicon 0.9 to 2.3 eV too high. Nine of the alloy channels weren't compared, SiGe among them. The channel's gap, which the barrier for electrons subtracts, is unchecked, as are the density, the permittivity and the bonds.", "properties": {}}, "caveats": ["The potential feels no long-range field, and it sets where the ions near the interface end up, and so the interface's dipole. Melting eight pairs again in r²SCAN moved their mean barriers by up to 0.7 eV, and the standard errors leave that out.", "A stack has a gap if r²SCAN gives it over 0.3 eV at its one k-point. The others are averaged in, and the mean is unsound if they are the majority.", "By our own rule, a cell is partly crystallised if its cations' strongest Bragg peak is over half a perfect crystal's. Glassy ones have 0.15 to 0.4 of it, and some lie between.", "The hybrid's gaps of these glasses can miss those of real films by about 2 eV either way. Silica's is 9.9 eV against a measured 8.9 (Afanas'ev and Stesmans, 2000)."], "percent_of_stacks_with_a_gap": 100.0, "channel_gap_ev": 0.52, "values": {"electron_barrier_ev": 2.986, "hole_barrier_ev": 1.981, "insulator_gap_ev": 5.487, "density_g_cm3": 5.614, "optical_permittivity": 3.909}, "standard_errors_of_sampling": {"electron_barrier_ev": 0.12, "hole_barrier_ev": 0.111, "insulator_gap_ev": 0.088, "density_g_cm3": 0.035, "optical_permittivity": 0.026}, "standard_deviation_between_stacks_ev": 0.314, "with_the_glass_edges_from": {"r2scan": {"electron_barrier_ev": 2.364, "hole_barrier_ev": 1.008}, "hse06": {"electron_barrier_ev": 2.699, "hole_barrier_ev": 1.689}, "dielectric_dependent_pbe0_at_rest": {"electron_barrier_ev": 3.071, "hole_barrier_ev": 2.103}}, "partly_crystallised_but_counted_with_the_rest": {"stacks": "0 of 10", "cells_of_the_glass": "0 of 6"}, "definitions": "The barrier for holes is the channel's valence edge less the insulator's, and that for electrons is the insulator's conduction edge less the channel's. By our own rule, the glass's valence edge passes over one filled level for every 20 anions, which in oxides usually puts it 0.2 to 0.7 eV under the highest, and with nitrogen can put it further. Its conduction edge passes over up to as many empty levels that are spread over fewer than ten atoms.", "run_times": ["r²SCAN and HSE06 on the channel's crystal in our DFT code (8 atoms): 279 s on 16 vCPUs (AMD EPYC).", "melt, quench and vibrations of the glass with PET-MAD, 6 runs (100 atoms): 1,351 to 2,062 s each on 4 vCPUs (AMD EPYC).", "r²SCAN relaxation of the glass in our DFT code, 6 runs (100 atoms): 191 to 629 s each on 16 vCPUs (AMD EPYC, Intel Xeon).", "levels of the glass in our DFT code, once with HSE06 and twice with dielectric-dependent PBE0, 6 runs (100 atoms): 270 to 634 s each on 16 vCPUs (AMD EPYC, Intel Xeon).", "melt and quench of the insulator on the channel with PET-MAD, 10 runs (235 atoms): 1,203 to 5,766 s each on 16 vCPUs (AMD EPYC).", "r²SCAN relaxation of the stack in our DFT code, 10 runs (235 atoms): 320 to 634 s each on 16 vCPUs (AMD EPYC, Intel Xeon)."]}